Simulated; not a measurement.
{"material": "monolayer WSi₂N₄ on W(100)", "family": "contacts to monolayer semiconductors", "design": {"channel": "WSi2N4", "contact": "W", "face": "(100)"}, "system": "monolayer WSi₂N₄ on W(100)", "channel": "WSi₂N₄", "contact": "W", "contact_structure": "bcc", "contact_face": "(100)", "method": "One unstrained sheet on a slab of the contact, relaxed in r²SCAN+rVV10 by our DFT code, with 0.1 eV of Gaussian smearing, from a structure that the learned potential PET-MAD had chosen and relaxed. The free sheet's HSE06 band edges, with spin–orbit shifts from r²SCAN in VASP, are placed by the electrostatic potential at the sheet's innermost atoms. The values are the cells' weighted mean.", "check_against_measurements": {"summary": "Against published spectra of 18 monolayers on clean conductors (such as those of Bruix et al.), hole barriers were 0.20 eV off (root mean square, and 0.64 at worst), and the change from one channel to another 0.13 eV off, while three monolayer transistors' electron barriers (Xing et al. and Liu et al.) were 0.16 to 0.63 eV under the calculated ones. The change from one contact to another is much less sure: in those spectra it was 0.23 eV off, no better than predicting no change (0.20), and in devices, mostly of thicker flakes that were calculated as one sheet, it was 0.34 eV off against 0.42, a gain that rests on one laboratory's series, with only 5 of 14 large calculated changes measured at half their size or more. One more measured contact gave no result, as its relaxation didn't settle. A later comparison, with one spectrum each of MoSSe, WSSe, PtTe₂, phosphorene, arsenene and PbI₂ (such as that of Sakano et al.), was worse: their hole barriers were 0.38 eV off (0.73 for phosphorene), and a change of channel 0.41 eV, against 0.73 for predicting none. Beyond those, only the dichalcogenides of Mo and W, PtSe₂, InSe and GaSe were compared. The other properties, the metallic compounds and most of the other contacts weren't.", "properties": {"electron barrier": {"bar": "missed, with an error of 0.23 eV in a change of contact in spectra, against 0.20 for predicting no change, though it met the bar in devices and, over all the spectra, for a change of channel", "least_change_taken_as_resolved": "0.45 eV"}, "hole barrier": {"bar": "missed, with an error of 0.23 eV in a change of contact in spectra, against 0.20 for predicting no change, though it met the bar in devices and, over all the spectra, for a change of channel", "least_change_taken_as_resolved": "0.45 eV"}}, "failed": {"a barrier's change between two contacts, against spectra": "an error in a change of 0.23 eV, against a bar of 0.40 and 0.20 for predicting no change, though it beat that against devices"}}, "limits": "This is an ideal, clean and static contact to an undoped sheet, unlike a metal that is evaporated straight onto one. The free sheet's edges are moved rigidly, which leaves out the contact's screening of the gap and the mixing of their states. Barriers read from transistors can be far lower. Only pure Fe, Co and Ni have spin, and no charge density wave is looked for, though a contact's free top layer can relax into one. The sheet can shift one thin slab's work function by up to about 0.3 eV.", "caution": "Some of these results are doubtful; see the notes after them.", "definitions": "The electron barrier is the sheet's conduction edge less the Fermi level, and the hole barrier the Fermi level less its valence edge. The spacing is between the two facing planes of atoms. The work of separation parts the two without letting either relax.", "free_sheet": {"structure": "MoSi₂N₄ type (α₁)", "lattice_A": [2.892, 2.892], "ionisation_energy_eV": 5.548, "electron_affinity_eV": 2.854}, "values": {"electron_barrier_eV": 0.3, "hole_barrier_eV": 2.394, "work_function_of_slab_underside_eV": 4.188, "vacuum_level_change_on_adding_sheet_eV": -1.028, "rigid_work_of_separation_J_per_m2": 1.035, "spacing_between_outer_planes_A": 2.35}, "cells": [{"contact_thickness": "6 planes", "contact_strains": [0.0434, 0.0103], "area_A2": 115.88, "weight": 0.5, "values": {"electron_barrier_eV": 0.295, "hole_barrier_eV": 2.399, "work_function_of_slab_underside_eV": 4.19, "vacuum_level_change_on_adding_sheet_eV": -1.037, "rigid_work_of_separation_J_per_m2": 1.034, "spacing_between_outer_planes_A": 2.353}, "largest_force_eV_per_A": 0.026, "structure_from_learned_potential": {"cell_A": [[-2.892, 10.018, 0.0], [-11.567, 0.0, 0.0], [0.0, 0.0, 30.943]], "symbols": ["W", "N", "Si", "N", "N", "Si", "N", "W", "N", "Si", "N", "N", "Si", "N", "W", "N", "Si", "N", "N", "Si", "N", "W", "N", "Si", "N", "N", "Si", "N", "W", "N", "Si", "N", "N", "Si", "N", "W", "N", "Si", "N", "N", "Si", "N", "W", "N", "Si", "N", "N", "Si", "N", "W", "N", "Si", "N", "N", "Si", "N", "W", "N", "Si", "N", "N", "Si", "N", "W", "N", "Si", "N", "N", "Si", "N", "W", "N", "Si", "N", "N", "Si", "N", "W", "N", "Si", "N", "N", "Si", "N", "W", "N", "Si", "N", "N", "Si", "N", "W", "N", "Si", "N", "N", "Si", "N", "W", "N", "Si", "N", "N", "Si", "N", "W", "N", "Si", "N", "N", "Si", "N", "W", "W", "W", "W", "W", "W", "W", "W", "W", "W", "W", "W", "W", "W", "W", "W", "W", "W", "W", "W", "W", "W", "W", "W", "W", "W", "W", "W", "W", "W", "W", "W", "W", "W", "W", "W", "W", "W", "W", "W", "W", "W", "W", "W", "W", "W", "W", "W", "W", "W", "W", "W", "W", "W", "W", "W", "W", "W", "W", "W", "W", "W", "W", "W", "W", "W"], "positions_A": [[-10.2, 0.046, 20.38], [-10.197, 1.712, 21.652], [-10.201, 1.707, 23.387], [-8.76, 0.871, 23.899], [-10.21, 1.725, 19.083], [-10.212, 1.731, 17.386], [-8.742, 0.928, 16.813], [-11.644, 2.548, 20.398], [-11.638, 4.217, 21.665], [-11.645, 4.212, 23.398], [-10.203, 3.373, 23.901], [-11.66, 4.214, 19.112], [-11.661, 4.219, 17.422], [-10.205, 3.425, 16.822], [-13.089, 5.051, 20.417], [-13.081, 6.725, 21.672], [-13.09, 6.718, 23.404], [-11.646, 5.88, 23.906], [-13.105, 6.71, 19.12], [-13.1, 6.692, 17.432], [-11.643, 5.887, 16.858], [-14.533, 7.555, 20.423], [-14.524, 9.229, 21.675], [-14.534, 9.223, 23.408], [-13.089, 8.387, 23.906], [-14.543, 9.207, 19.113], [-14.549, 9.184, 17.419], [-13.085, 8.35, 16.83], [-7.313, 0.05, 20.399], [-7.326, 1.713, 21.675], [-7.316, 1.711, 23.407], [-5.871, 0.88, 23.926], [-7.294, 1.722, 19.107], [-7.269, 1.728, 17.405], [-5.803, 0.881, 16.9], [-8.756, 2.553, 20.381], [-8.771, 4.214, 21.666], [-8.762, 4.212, 23.4], [-7.318, 3.38, 23.917], [-8.739, 4.231, 19.089], [-8.732, 4.239, 17.385], [-7.252, 3.407, 16.849], [-10.2, 5.058, 20.382], [-10.213, 6.721, 21.661], [-10.207, 6.716, 23.395], [-8.764, 5.882, 23.911], [-10.188, 6.742, 19.088], [-10.192, 6.743, 17.386], [-8.71, 5.929, 16.84], [-11.646, 7.562, 20.381], [-11.653, 9.228, 21.652], [-11.65, 9.221, 23.387], [-10.209, 8.386, 23.904], [-11.647, 9.243, 19.077], [-11.646, 9.245, 17.377], [-10.167, 8.442, 16.828], [-4.416, 0.042, 20.454], [-4.415, 1.715, 21.715], [-4.417, 1.715, 23.44], [-2.966, 0.881, 23.939], [-4.418, 1.71, 19.202], [-4.413, 1.731, 17.525], [-3.011, 0.876, 16.951], [-5.867, 2.547, 20.449], [-5.866, 4.219, 21.713], [-5.865, 4.219, 23.438], [-4.416, 3.386, 23.943], [-5.872, 4.214, 19.201], [-5.847, 4.234, 17.523], [-4.438, 3.381, 17.002], [-7.316, 5.053, 20.441], [-7.318, 6.724, 21.706], [-7.313, 6.722, 23.432], [-5.865, 5.891, 23.941], [-7.315, 6.721, 19.187], [-7.281, 6.734, 17.505], [-5.866, 5.88, 17.009], [-8.761, 7.562, 20.426], [-8.769, 9.23, 21.692], [-8.761, 9.226, 23.42], [-7.314, 8.395, 23.935], [-8.751, 9.232, 19.151], [-8.715, 9.236, 17.458], [-7.282, 8.383, 16.978], [-1.516, 0.041, 20.429], [-1.512, 1.713, 21.688], [-1.522, 1.711, 23.418], [-0.073, 0.875, 23.909], [-1.52, 1.702, 19.134], [-1.541, 1.678, 17.439], [-0.09, 0.833, 16.841], [-2.962, 2.547, 20.441], [-2.961, 4.218, 21.701], [-2.969, 4.216, 23.43], [-1.519, 3.38, 23.919], [-2.96, 4.217, 19.156], [-2.99, 4.194, 17.461], [-1.548, 3.345, 16.864], [-4.411, 5.052, 20.447], [-4.408, 6.723, 21.707], [-4.415, 6.722, 23.435], [-2.964, 5.888, 23.928], [-4.406, 6.725, 19.169], [-4.438, 6.712, 17.478], [-3.009, 5.859, 16.874], [-5.858, 7.556, 20.453], [-5.856, 9.228, 21.712], [-5.862, 9.227, 23.438], [-4.41, 8.394, 23.932], [-5.854, 9.226, 19.187], [-5.877, 9.234, 17.503], [-4.467, 8.376, 16.884], [-5.432, 8.208, 14.475], [-3.587, 5.527, 14.464], [-1.804, 2.876, 14.461], [-0.019, 0.197, 14.473], [-10.009, 8.972, 14.452], [-8.22, 6.307, 14.445], [-6.397, 3.606, 14.46], [-4.515, 0.884, 14.478], [-12.662, 7.436, 14.474], [-10.73, 4.463, 14.465], [-8.908, 1.662, 14.47], [-3.277, 7.769, 13.118], [-1.436, 5.038, 13.111], [-11.171, 2.296, 13.09], [-12.232, 9.565, 13.088], [-7.746, 8.639, 13.128], [-5.907, 5.915, 13.133], [-4.077, 3.187, 13.137], [-2.231, 0.467, 13.135], [-10.391, 6.811, 13.107], [-8.542, 4.069, 13.111], [-6.705, 1.342, 13.122], [-12.619, 7.286, 11.43], [-10.779, 4.554, 11.43], [-8.938, 1.821, 11.43], [-9.99, 9.107, 11.43], [-5.521, 8.196, 11.43], [-3.68, 5.464, 11.43], [-1.84, 2.732, 11.43], [-14.459, 10.018, 11.43], [-8.15, 6.375, 11.43], [-6.31, 3.643, 11.43], [-4.469, 0.911, 11.43], [-10.384, 6.83, 9.991], [-8.544, 4.098, 9.991], [-6.704, 1.366, 9.991], [-7.755, 8.652, 9.991], [-3.286, 7.741, 9.991], [-13.013, 5.009, 9.991], [-11.173, 2.277, 9.991], [-12.225, 9.562, 9.991], [-5.915, 5.92, 9.991], [-4.075, 3.187, 9.991], [-2.235, 0.455, 9.991], [-8.15, 6.375, 8.308], [-6.31, 3.643, 8.308], [-4.469, 0.911, 8.308], [-5.521, 8.196, 8.308], [-12.619, 7.286, 8.308], [-10.779, 4.554, 8.308], [-8.938, 1.821, 8.308], [-9.99, 9.107, 8.308], [-3.68, 5.464, 8.308], [-1.84, 2.732, 8.308], [0.0, 0.0, 8.308], [-5.915, 5.92, 7.0], [-4.075, 3.187, 7.0], [-2.235, 0.455, 7.0], [-3.286, 7.741, 7.0], [-10.384, 6.83, 7.0], [-8.544, 4.098, 7.0], [-6.704, 1.366, 7.0], [-7.755, 8.652, 7.0], [-13.013, 5.009, 7.0], [-11.173, 2.277, 7.0], [-12.225, 9.562, 7.0]]}, "structure_after_dft": {"cell_A": [[-2.892, 10.018, 0.0], [-11.567, 0.0, 0.0], [0.0, 0.0, 30.943]], "symbols": ["W", "N", "Si", "N", "N", "Si", "N", "W", "N", "Si", "N", "N", "Si", "N", "W", "N", "Si", "N", "N", "Si", "N", "W", "N", "Si", "N", "N", "Si", "N", "W", "N", "Si", "N", "N", "Si", "N", "W", "N", "Si", "N", "N", "Si", "N", "W", "N", "Si", "N", "N", "Si", "N", "W", "N", "Si", "N", "N", "Si", "N", "W", "N", "Si", "N", "N", "Si", "N", "W", "N", "Si", "N", "N", "Si", "N", "W", "N", "Si", "N", "N", "Si", "N", "W", "N", "Si", "N", "N", "Si", "N", "W", "N", "Si", "N", "N", "Si", "N", "W", "N", "Si", "N", "N", "Si", "N", "W", "N", "Si", "N", "N", "Si", "N", "W", "N", "Si", "N", "N", "Si", "N", "W", "W", "W", "W", "W", "W", "W", "W", "W", "W", "W", "W", "W", "W", "W", "W", "W", "W", "W", "W", "W", "W", "W", "W", "W", "W", "W", "W", "W", "W", "W", "W", "W", "W", "W", "W", "W", "W", "W", "W", "W", "W", "W", "W", "W", "W", "W", "W", "W", "W", "W", "W", "W", "W", "W", "W", "W", "W", "W", "W", "W", "W", "W", "W", "W", "W"], "positions_A": [[-10.247, 0.076, 20.338], [-10.246, 1.738, 21.599], [-10.247, 1.737, 23.341], [-8.808, 0.902, 23.849], [-10.252, 1.754, 19.044], [-10.253, 1.749, 17.252], [-8.749, 0.938, 16.864], [-11.688, 2.571, 20.357], [-11.686, 4.239, 21.619], [-11.691, 4.24, 23.356], [-10.25, 3.401, 23.849], [-11.702, 4.244, 19.113], [-11.705, 4.252, 17.382], [-10.232, 3.488, 16.856], [-13.138, 5.075, 20.382], [-13.129, 6.749, 21.629], [-13.135, 6.746, 23.365], [-11.693, 5.907, 23.858], [-13.151, 6.739, 19.122], [-13.146, 6.716, 17.39], [-11.674, 5.927, 16.919], [-14.58, 7.581, 20.392], [-14.566, 9.257, 21.625], [-14.578, 9.253, 23.362], [-13.134, 8.416, 23.853], [-14.592, 9.226, 19.101], [-14.6, 9.204, 17.358], [-13.114, 8.379, 16.862], [-7.359, 0.078, 20.384], [-7.378, 1.741, 21.64], [-7.361, 1.743, 23.375], [-5.916, 0.912, 23.885], [-7.333, 1.752, 19.126], [-7.304, 1.753, 17.39], [-5.849, 0.91, 16.942], [-8.807, 2.577, 20.352], [-8.82, 4.236, 21.633], [-8.806, 4.243, 23.369], [-7.363, 3.411, 23.876], [-8.78, 4.265, 19.111], [-8.767, 4.279, 17.376], [-7.301, 3.436, 16.888], [-10.248, 5.083, 20.368], [-10.262, 6.748, 21.632], [-10.252, 6.747, 23.368], [-8.81, 5.911, 23.872], [-10.227, 6.767, 19.118], [-10.234, 6.772, 17.384], [-8.754, 5.967, 16.88], [-11.694, 7.587, 20.364], [-11.704, 9.259, 21.611], [-11.696, 9.253, 23.35], [-10.256, 8.417, 23.861], [-11.684, 9.262, 19.089], [-11.675, 9.268, 17.352], [-10.203, 8.456, 16.87], [-4.461, 0.07, 20.436], [-4.457, 1.744, 21.679], [-4.461, 1.745, 23.409], [-3.009, 0.912, 23.891], [-4.467, 1.738, 19.212], [-4.468, 1.766, 17.506], [-3.076, 0.906, 16.972], [-5.912, 2.575, 20.436], [-5.908, 4.248, 21.681], [-5.908, 4.249, 23.41], [-4.458, 3.417, 23.899], [-5.92, 4.241, 19.218], [-5.904, 4.268, 17.512], [-4.509, 3.409, 17.032], [-7.36, 5.08, 20.434], [-7.361, 6.753, 21.679], [-7.357, 6.753, 23.408], [-5.907, 5.922, 23.902], [-7.362, 6.747, 19.215], [-7.332, 6.765, 17.508], [-5.929, 5.91, 17.058], [-8.806, 7.592, 20.419], [-8.816, 9.261, 21.662], [-8.806, 9.258, 23.394], [-7.357, 8.427, 23.895], [-8.796, 9.261, 19.166], [-8.764, 9.263, 17.436], [-7.337, 8.402, 17.033], [-1.562, 0.066, 20.398], [-1.552, 1.739, 21.639], [-1.565, 1.74, 23.374], [-0.117, 0.904, 23.852], [-1.578, 1.725, 19.135], [-1.594, 1.698, 17.404], [-0.159, 0.85, 16.885], [-3.009, 2.576, 20.412], [-3.003, 4.246, 21.656], [-3.012, 4.246, 23.39], [-1.564, 3.408, 23.867], [-3.015, 4.239, 19.138], [-3.038, 4.217, 17.377], [-1.582, 3.363, 16.909], [-4.455, 5.079, 20.42], [-4.449, 6.751, 21.666], [-4.457, 6.752, 23.399], [-3.008, 5.916, 23.879], [-4.461, 6.752, 19.168], [-4.491, 6.738, 17.433], [-3.059, 5.893, 16.912], [-5.904, 7.584, 20.434], [-5.896, 9.258, 21.673], [-5.904, 9.258, 23.404], [-4.452, 8.424, 23.881], [-5.906, 9.252, 19.189], [-5.93, 9.263, 17.468], [-4.53, 8.399, 16.905], [-5.292, 8.262, 14.566], [-3.5, 5.556, 14.574], [-1.787, 3.019, 14.594], [-0.05, 0.324, 14.617], [-10.018, 8.859, 14.527], [-8.366, 6.296, 14.54], [-6.41, 3.552, 14.52], [-4.525, 0.811, 14.529], [-12.731, 7.596, 14.627], [-10.624, 4.295, 14.616], [-8.998, 1.593, 14.575], [-3.261, 7.779, 13.161], [-1.423, 5.069, 13.18], [-11.184, 2.314, 13.124], [-12.246, 9.573, 13.129], [-7.737, 8.627, 13.197], [-5.908, 5.912, 13.228], [-4.074, 3.19, 13.211], [-2.23, 0.485, 13.193], [-10.423, 6.778, 13.17], [-8.53, 4.05, 13.162], [-6.7, 1.34, 13.188], [-12.619, 7.286, 11.55], [-10.779, 4.554, 11.55], [-8.938, 1.821, 11.55], [-9.99, 9.107, 11.55], [-5.521, 8.196, 11.55], [-3.68, 5.464, 11.55], [-1.84, 2.732, 11.55], [-14.459, 10.018, 11.55], [-8.15, 6.375, 11.55], [-6.31, 3.643, 11.55], [-4.469, 0.911, 11.55], [-10.384, 6.83, 10.073], [-8.544, 4.098, 10.073], [-6.704, 1.366, 10.073], [-7.755, 8.652, 10.073], [-3.286, 7.741, 10.073], [-13.013, 5.009, 10.073], [-11.173, 2.277, 10.073], [-12.225, 9.562, 10.073], [-5.915, 5.92, 10.073], [-4.075, 3.187, 10.073], [-2.235, 0.455, 10.073], [-8.15, 6.375, 8.443], [-6.31, 3.643, 8.443], [-4.469, 0.911, 8.443], [-5.521, 8.196, 8.443], [-12.619, 7.286, 8.443], [-10.779, 4.554, 8.443], [-8.938, 1.821, 8.443], [-9.99, 9.107, 8.443], [-3.68, 5.464, 8.443], [-1.84, 2.732, 8.443], [0.0, 0.0, 8.443], [-5.915, 5.92, 7.136], [-4.075, 3.187, 7.136], [-2.235, 0.455, 7.136], [-3.286, 7.741, 7.136], [-10.384, 6.83, 7.136], [-8.544, 4.098, 7.136], [-6.704, 1.366, 7.136], [-7.755, 8.652, 7.136], [-13.013, 5.009, 7.136], [-11.173, 2.277, 7.136], [-12.225, 9.562, 7.136]]}}, {"contact_thickness": "7 planes", "contact_strains": [0.0434, 0.0103], "area_A2": 115.88, "weight": 0.5, "values": {"electron_barrier_eV": 0.306, "hole_barrier_eV": 2.388, "work_function_of_slab_underside_eV": 4.186, "vacuum_level_change_on_adding_sheet_eV": -1.02, "rigid_work_of_separation_J_per_m2": 1.037, "spacing_between_outer_planes_A": 2.347}, "largest_force_eV_per_A": 0.033, "structure_from_learned_potential": {"cell_A": [[-2.892, 10.018, 0.0], [-11.567, 0.0, 0.0], [0.0, 0.0, 32.489]], "symbols": ["W", "N", "Si", "N", "N", "Si", "N", "W", "N", "Si", "N", "N", "Si", "N", "W", "N", "Si", "N", "N", "Si", "N", "W", "N", "Si", "N", "N", "Si", "N", "W", "N", "Si", "N", "N", "Si", "N", "W", "N", "Si", "N", "N", "Si", "N", "W", "N", "Si", "N", "N", "Si", "N", "W", "N", "Si", "N", "N", "Si", "N", "W", "N", "Si", "N", "N", "Si", "N", "W", "N", "Si", "N", "N", "Si", "N", "W", "N", "Si", "N", "N", "Si", "N", "W", "N", "Si", "N", "N", "Si", "N", "W", "N", "Si", "N", "N", "Si", "N", "W", "N", "Si", "N", "N", "Si", "N", "W", "N", "Si", "N", "N", "Si", "N", "W", "N", "Si", "N", "N", "Si", "N", "W", "W", "W", "W", "W", "W", "W", "W", "W", "W", "W", "W", "W", "W", "W", "W", "W", "W", "W", "W", "W", "W", "W", "W", "W", "W", "W", "W", "W", "W", "W", "W", "W", "W", "W", "W", "W", "W", "W", "W", "W", "W", "W", "W", "W", "W", "W", "W", "W", "W", "W", "W", "W", "W", "W", "W", "W", "W", "W", "W", "W", "W", "W", "W", "W", "W", "W", "W", "W", "W", "W", "W", "W", "W", "W", "W", "W"], "positions_A": [[-18.342, 6.416, 21.927], [-18.339, 8.082, 23.198], [-18.343, 8.077, 24.934], [-16.902, 7.241, 25.445], [-18.353, 8.095, 20.63], [-18.356, 8.101, 18.934], [-16.886, 7.298, 18.36], [-19.787, 8.918, 21.945], [-19.78, 10.587, 23.211], [-19.787, 10.582, 24.944], [-18.344, 9.744, 25.448], [-19.802, 10.584, 20.658], [-19.805, 10.589, 18.968], [-18.349, 9.795, 18.367], [-21.231, 11.421, 21.963], [-21.223, 13.095, 23.219], [-21.232, 13.088, 24.951], [-19.788, 12.25, 25.452], [-21.248, 13.08, 20.666], [-21.243, 13.062, 18.978], [-19.786, 12.257, 18.404], [-22.675, 13.926, 21.969], [-22.667, 15.599, 23.222], [-22.676, 15.594, 24.954], [-21.231, 14.758, 25.452], [-22.685, 15.577, 20.66], [-22.693, 15.554, 18.966], [-21.229, 14.721, 18.376], [-15.456, 6.42, 21.945], [-15.469, 8.083, 23.221], [-15.458, 8.081, 24.953], [-14.013, 7.25, 25.472], [-15.436, 8.093, 20.652], [-15.413, 8.098, 18.951], [-13.947, 7.251, 18.443], [-16.898, 8.924, 21.928], [-16.913, 10.584, 23.212], [-16.904, 10.583, 24.946], [-15.46, 9.75, 25.463], [-16.882, 10.601, 20.635], [-16.876, 10.609, 18.931], [-15.396, 9.777, 18.393], [-18.343, 11.428, 21.928], [-18.355, 13.091, 23.207], [-18.348, 13.086, 24.941], [-16.906, 12.252, 25.457], [-18.331, 13.111, 20.635], [-18.336, 13.113, 18.932], [-16.854, 12.3, 18.386], [-19.789, 13.932, 21.927], [-19.794, 15.598, 23.198], [-19.792, 15.591, 24.934], [-18.351, 14.756, 25.45], [-19.791, 15.613, 20.624], [-19.789, 15.615, 18.924], [-18.311, 14.812, 18.375], [-12.559, 6.412, 21.999], [-12.558, 8.085, 23.261], [-12.56, 8.085, 24.986], [-11.108, 7.252, 25.484], [-12.561, 8.081, 20.747], [-12.557, 8.102, 19.07], [-11.155, 7.247, 18.496], [-14.01, 8.917, 21.995], [-14.009, 10.59, 23.258], [-14.007, 10.589, 24.984], [-12.558, 9.756, 25.489], [-14.015, 10.584, 20.746], [-13.991, 10.604, 19.068], [-12.582, 9.752, 18.547], [-15.458, 11.424, 21.987], [-15.46, 13.095, 23.252], [-15.455, 13.093, 24.977], [-14.006, 12.261, 25.487], [-15.458, 13.092, 20.732], [-15.424, 13.105, 19.05], [-14.009, 12.251, 18.553], [-16.904, 13.932, 21.971], [-16.912, 15.6, 23.237], [-16.903, 15.597, 24.966], [-15.456, 14.765, 25.48], [-16.893, 15.602, 20.695], [-16.858, 15.607, 19.003], [-15.424, 14.753, 18.52], [-9.659, 6.412, 21.975], [-9.655, 8.083, 23.234], [-9.664, 8.081, 24.964], [-8.215, 7.246, 25.456], [-9.664, 8.073, 20.68], [-9.686, 8.049, 18.985], [-8.234, 7.204, 18.389], [-11.105, 8.917, 21.986], [-11.104, 10.588, 23.247], [-11.11, 10.586, 24.976], [-9.66, 9.751, 25.465], [-11.103, 10.587, 20.702], [-11.134, 10.565, 19.007], [-9.692, 9.716, 18.411], [-12.554, 11.422, 21.993], [-12.551, 13.093, 23.253], [-12.557, 13.092, 24.981], [-11.106, 12.258, 25.474], [-12.548, 13.096, 20.715], [-12.582, 13.083, 19.024], [-11.152, 12.23, 18.42], [-14.001, 13.926, 21.999], [-13.998, 15.598, 23.258], [-14.004, 15.598, 24.984], [-12.552, 14.764, 25.478], [-13.997, 15.597, 20.732], [-14.02, 15.605, 19.049], [-12.61, 14.746, 18.43], [-5.491, 8.027, 16.022], [-3.703, 5.32, 16.003], [-1.917, 2.66, 15.993], [-0.093, -0.04, 16.007], [-9.946, 9.259, 16.012], [-8.165, 6.583, 16.025], [-6.355, 3.804, 16.023], [-4.417, 0.815, 16.012], [-12.67, 7.255, 16.025], [-10.684, 4.565, 16.022], [-8.834, 1.886, 16.014], [-3.288, 7.716, 14.65], [-1.436, 4.996, 14.657], [-11.164, 2.274, 14.664], [-12.226, 9.564, 14.667], [-7.751, 8.67, 14.616], [-5.922, 5.923, 14.614], [-4.081, 3.169, 14.635], [-2.232, 0.424, 14.64], [-10.38, 6.845, 14.664], [-8.534, 4.131, 14.646], [-6.692, 1.398, 14.639], [-12.619, 7.286, 13.011], [-10.779, 4.554, 13.011], [-8.938, 1.821, 13.011], [-9.99, 9.107, 13.011], [-5.521, 8.196, 13.011], [-3.68, 5.464, 13.011], [-1.84, 2.732, 13.011], [-14.459, 10.018, 13.011], [-8.15, 6.375, 13.011], [-6.31, 3.643, 13.011], [-4.469, 0.911, 13.011], [-10.384, 6.83, 11.488], [-8.544, 4.098, 11.488], [-6.704, 1.366, 11.488], [-7.755, 8.652, 11.488], [-3.286, 7.741, 11.488], [-13.013, 5.009, 11.488], [-11.173, 2.277, 11.488], [-12.225, 9.562, 11.488], [-5.915, 5.92, 11.488], [-4.075, 3.187, 11.488], [-2.235, 0.455, 11.488], [-8.15, 6.375, 9.964], [-6.31, 3.643, 9.964], [-4.469, 0.911, 9.964], [-5.521, 8.196, 9.964], [-12.619, 7.286, 9.964], [-10.779, 4.554, 9.964], [-8.938, 1.821, 9.964], [-9.99, 9.107, 9.964], [-3.68, 5.464, 9.964], [-1.84, 2.732, 9.964], [0.0, 0.0, 9.964], [-5.915, 5.92, 8.329], [-4.075, 3.187, 8.329], [-2.235, 0.455, 8.329], [-3.286, 7.741, 8.329], [-10.384, 6.83, 8.329], [-8.544, 4.098, 8.329], [-6.704, 1.366, 8.329], [-7.755, 8.652, 8.329], [-13.013, 5.009, 8.329], [-11.173, 2.277, 8.329], [-12.225, 9.562, 8.329], [-3.68, 5.464, 7.0], [-1.84, 2.732, 7.0], [-2.892, 10.018, 7.0], [-12.619, 7.286, 7.0], [-8.15, 6.375, 7.0], [-6.31, 3.643, 7.0], [-4.469, 0.911, 7.0], [-5.521, 8.196, 7.0], [-10.779, 4.554, 7.0], [-8.938, 1.821, 7.0], [-9.99, 9.107, 7.0]]}, "structure_after_dft": {"cell_A": [[-2.892, 10.018, 0.0], [-11.567, 0.0, 0.0], [0.0, 0.0, 32.489]], "symbols": ["W", "N", "Si", "N", "N", "Si", "N", "W", "N", "Si", "N", "N", "Si", "N", "W", "N", "Si", "N", "N", "Si", "N", "W", "N", "Si", "N", "N", "Si", "N", "W", "N", "Si", "N", "N", "Si", "N", "W", "N", "Si", "N", "N", "Si", "N", "W", "N", "Si", "N", "N", "Si", "N", "W", "N", "Si", "N", "N", "Si", "N", "W", "N", "Si", "N", "N", "Si", "N", "W", "N", "Si", "N", "N", "Si", "N", "W", "N", "Si", "N", "N", "Si", "N", "W", "N", "Si", "N", "N", "Si", "N", "W", "N", "Si", "N", "N", "Si", "N", "W", "N", "Si", "N", "N", "Si", "N", "W", "N", "Si", "N", "N", "Si", "N", "W", "N", "Si", "N", "N", "Si", "N", "W", "W", "W", "W", "W", "W", "W", "W", "W", "W", "W", "W", "W", "W", "W", "W", "W", "W", "W", "W", "W", "W", "W", "W", "W", "W", "W", "W", "W", "W", "W", "W", "W", "W", "W", "W", "W", "W", "W", "W", "W", "W", "W", "W", "W", "W", "W", "W", "W", "W", "W", "W", "W", "W", "W", "W", "W", "W", "W", "W", "W", "W", "W", "W", "W", "W", "W", "W", "W", "W", "W", "W", "W", "W", "W", "W", "W"], "positions_A": [[-18.391, 6.422, 21.887], [-18.391, 8.086, 23.146], [-18.39, 8.084, 24.887], [-16.951, 7.249, 25.395], [-18.394, 8.101, 20.604], [-18.396, 8.098, 18.837], [-16.904, 7.292, 18.406], [-19.833, 8.921, 21.899], [-19.83, 10.587, 23.16], [-19.834, 10.587, 24.898], [-18.394, 9.749, 25.394], [-19.843, 10.591, 20.64], [-19.85, 10.593, 18.892], [-18.363, 9.819, 18.4], [-21.279, 11.423, 21.92], [-21.272, 13.095, 23.169], [-21.278, 13.093, 24.906], [-19.836, 12.254, 25.4], [-21.292, 13.087, 20.658], [-21.288, 13.065, 18.922], [-19.812, 12.278, 18.45], [-22.722, 13.928, 21.931], [-22.71, 15.602, 23.168], [-22.721, 15.599, 24.906], [-21.278, 14.762, 25.396], [-22.735, 15.577, 20.642], [-22.745, 15.558, 18.896], [-21.259, 14.732, 18.408], [-15.503, 6.426, 21.93], [-15.52, 8.088, 23.188], [-15.504, 8.09, 24.922], [-14.058, 7.26, 25.432], [-15.479, 8.102, 20.668], [-15.454, 8.106, 18.926], [-13.998, 7.258, 18.493], [-16.949, 8.926, 21.903], [-16.965, 10.585, 23.18], [-16.95, 10.59, 24.916], [-15.506, 9.759, 25.424], [-16.923, 10.612, 20.661], [-16.911, 10.627, 18.929], [-15.444, 9.795, 18.438], [-18.394, 11.43, 21.909], [-18.407, 13.094, 23.176], [-18.395, 13.094, 24.912], [-16.952, 12.259, 25.418], [-18.37, 13.116, 20.662], [-18.378, 13.123, 18.93], [-16.9, 12.314, 18.426], [-19.838, 13.935, 21.906], [-19.847, 15.605, 23.157], [-19.839, 15.599, 24.895], [-18.399, 14.764, 25.407], [-19.829, 15.613, 20.635], [-19.824, 15.618, 18.896], [-18.348, 14.81, 18.422], [-12.605, 6.418, 21.982], [-12.6, 8.092, 23.225], [-12.603, 8.092, 24.954], [-11.151, 7.259, 25.435], [-12.611, 8.085, 20.757], [-12.616, 8.118, 19.05], [-11.23, 7.254, 18.505], [-14.055, 8.923, 21.982], [-14.05, 10.595, 23.228], [-14.05, 10.596, 24.958], [-12.599, 9.764, 25.444], [-14.064, 10.59, 20.769], [-14.05, 10.621, 19.066], [-12.657, 9.763, 18.581], [-15.504, 11.429, 21.983], [-15.504, 13.102, 23.226], [-15.499, 13.101, 24.955], [-14.048, 12.27, 25.447], [-15.507, 13.094, 20.763], [-15.48, 13.111, 19.057], [-14.076, 12.258, 18.604], [-16.95, 13.939, 21.966], [-16.959, 15.609, 23.209], [-16.948, 15.606, 24.94], [-15.5, 14.775, 25.441], [-16.94, 15.608, 20.717], [-16.909, 15.613, 18.988], [-15.487, 14.748, 18.581], [-9.706, 6.413, 21.94], [-9.695, 8.087, 23.182], [-9.707, 8.086, 24.917], [-8.26, 7.25, 25.396], [-9.723, 8.07, 20.673], [-9.743, 8.045, 18.938], [-8.291, 7.21, 18.426], [-11.152, 8.922, 21.956], [-11.144, 10.594, 23.198], [-11.154, 10.592, 24.933], [-9.706, 9.755, 25.409], [-11.16, 10.586, 20.688], [-11.187, 10.565, 18.935], [-9.742, 9.709, 18.457], [-12.598, 11.428, 21.966], [-12.59, 13.1, 23.209], [-12.6, 13.099, 24.942], [-11.15, 12.263, 25.421], [-12.605, 13.1, 20.709], [-12.637, 13.089, 18.969], [-11.204, 12.238, 18.464], [-14.047, 13.932, 21.978], [-14.039, 15.606, 23.217], [-14.047, 15.605, 24.949], [-12.595, 14.771, 25.426], [-14.052, 15.602, 20.732], [-14.08, 15.612, 19.01], [-12.677, 14.753, 18.453], [-5.51, 7.997, 16.112], [-3.693, 5.199, 16.091], [-2.049, 2.676, 16.091], [-0.156, -0.118, 16.096], [-9.914, 9.399, 16.151], [-8.18, 6.672, 16.148], [-6.411, 3.94, 16.161], [-4.359, 0.687, 16.137], [-12.624, 7.188, 16.095], [-10.548, 4.572, 16.126], [-8.742, 1.922, 16.145], [-3.278, 7.699, 14.721], [-1.423, 4.991, 14.726], [-11.16, 2.275, 14.757], [-12.229, 9.554, 14.748], [-7.765, 8.684, 14.664], [-5.938, 5.941, 14.671], [-4.107, 3.142, 14.693], [-2.216, 0.41, 14.691], [-10.374, 6.844, 14.726], [-8.521, 4.129, 14.695], [-6.69, 1.426, 14.705], [-12.619, 7.286, 13.116], [-10.779, 4.554, 13.116], [-8.938, 1.821, 13.116], [-9.99, 9.107, 13.116], [-5.521, 8.196, 13.116], [-3.68, 5.464, 13.116], [-1.84, 2.732, 13.116], [-14.459, 10.018, 13.116], [-8.15, 6.375, 13.116], [-6.31, 3.643, 13.116], [-4.469, 0.911, 13.116], [-10.384, 6.83, 11.584], [-8.544, 4.098, 11.584], [-6.704, 1.366, 11.584], [-7.755, 8.652, 11.584], [-3.286, 7.741, 11.584], [-13.013, 5.009, 11.584], [-11.173, 2.277, 11.584], [-12.225, 9.562, 11.584], [-5.915, 5.92, 11.584], [-4.075, 3.187, 11.584], [-2.235, 0.455, 11.584], [-8.15, 6.375, 10.051], [-6.31, 3.643, 10.051], [-4.469, 0.911, 10.051], [-5.521, 8.196, 10.051], [-12.619, 7.286, 10.051], [-10.779, 4.554, 10.051], [-8.938, 1.821, 10.051], [-9.99, 9.107, 10.051], [-3.68, 5.464, 10.051], [-1.84, 2.732, 10.051], [0.0, 0.0, 10.051], [-5.915, 5.92, 8.455], [-4.075, 3.187, 8.455], [-2.235, 0.455, 8.455], [-3.286, 7.741, 8.455], [-10.384, 6.83, 8.455], [-8.544, 4.098, 8.455], [-6.704, 1.366, 8.455], [-7.755, 8.652, 8.455], [-13.013, 5.009, 8.455], [-11.173, 2.277, 8.455], [-12.225, 9.562, 8.455], [-3.68, 5.464, 7.13], [-1.84, 2.732, 7.13], [-2.892, 10.018, 7.13], [-12.619, 7.286, 7.13], [-8.15, 6.375, 7.13], [-6.31, 3.643, 7.13], [-4.469, 0.911, 7.13], [-5.521, 8.196, 7.13], [-10.779, 4.554, 7.13], [-8.938, 1.821, 7.13], [-9.99, 9.107, 7.13]]}}], "notes_on_the_results": {"notes": ["the sheet is chemically bound, by over 1 J/m², so mixed states may lie in its gap, and the barriers only say where the free sheet's edges would lie"]}, "run_times": ["starting structure from the learned potential PET-MAD, 2 runs (178 to 189 atoms): 161 to 213 s each on 16 vCPUs (AMD EPYC).", "r²SCAN+rVV10 relaxation in our DFT code, 2 runs (178 to 189 atoms): 1,078 to 1,239 s each on 60 vCPUs (AMD EPYC).", "r²SCAN+rVV10 single point in our DFT code, 2 runs (178 to 189 atoms): 315 to 482 s each on 60 vCPUs (AMD EPYC).", "r²SCAN+rVV10 single points on the whole and its two parts in our DFT code, 2 runs (178 to 189 atoms): 241 to 251 s each on 60 vCPUs (AMD EPYC)."]}